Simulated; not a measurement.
{"formula": "KTlHgS2", "space_group": "P2/c", "property": "band gap", "method": {"name": "HSE06, without phonons or spin–orbit coupling, but for the values that name the coupling", "program": "dft", "known_error": "In our tests on 150 semiconductors to which it gave 1 to 4 eV, HSE06 missed the measured gap by 0.3 eV on average, and was up to about 1 eV too narrow in ionic ones."}, "notes": ["The change that spin–orbit coupling makes to the gap is from HSE06 made self-consistent with it.", "In our tests on 16 gaps under 4 eV, HSE06 with the coupling was 0.2 eV narrower than measured on average, and it can be 1 eV narrower in an ionic crystal.", "Coordinates of k are in the reciprocal axes of the conventional cell."], "caution": "The crystal's structure or ground state is in some doubt; see the notes after the results.", "values": {"band_gap_eV": 2.08, "gap_type": "direct", "valence_top_at": "zone-boundary point k = (0.5, 0, 0)", "conduction_bottom_at": "zone-boundary point k = (0.5, 0, 0)", "least_direct_gap_eV": 2.08, "band_gap_with_spin_orbit_eV": 1.99, "least_direct_gap_with_spin_orbit_eV": 1.99}, "structure": {"cell": {"a": 6.949, "b": 5.655, "c": 7.756, "beta": 90.42}, "sites": [["K", "2e", 0, 0.264, 0.25], ["Tl", "2f", 0.5, 0.0413, 0.25], ["Hg", "2b", 0.5, 0.5, 0], ["S", "4g", 0.2382, 0.2859, 0.6103]], "relaxed_in": "r²SCAN+rVV10", "starting_structure": "a calculated one from the Alexandria database"}, "ground_state": {"method": "r²SCAN+rVV10", "program": "dft", "energy_above_hull_meV_per_atom": 78, "band_gap_eV": 1.67, "band_gap_with_spin_orbit_eV": 1.58, "magnetic_order": "none"}, "notes_on_the_results": {"notes": ["The remaining notes are on the crystal's structure and ground state.", "The crystal's relaxation moved far from the starting structure.", "The crystal's strongest bonds, judged by their lengths, formed layers before its relaxation, and now form a three-dimensional network."]}, "run_times": {"this_property": ["HSE06 single point with band energies, 2 runs (10 atoms): 11 s (18 k-points, bands at 1 k-point) and 25 s (36 k-points, bands at 4 k-points) on 16 vCPUs (Intel Xeon).", "HSE06+SOC single point with band energies (10 atoms, 18 k-points, bands at 1 k-point): 2.5 min on 16 vCPUs (Intel Xeon).", "Together these used 49 vCPU-minutes."]}}